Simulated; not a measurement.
{"formula": "Ta2C", "space_group": "P-3m1", "property": "relaxed structure and ground state", "method": {"name": "PBE", "program": "VASP 6.6.1", "in_general": "The crystal is relaxed with density functional theory in VASP, a plane-wave PAW code, using PBE, a GGA functional, with spin. DFT starts from a learned potential's guess (PET-MAD or PET-OMat) where that lies near the starting structure, and from the starting structure too where the guess goes far. A few collinear magnetic orders are tried wherever a moment survives, and the relaxation keeps the starting symmetry unless such an order lowers it. All this is at 0 K, for perfectly ordered crystals, without zero-point energy, spin–orbit coupling, a Hubbard U or long-range dispersion forces. VASP gives the energies, forces and stresses, and our own optimiser moves the atoms and the cell, with the stress corrected for the finite cutoff."}, "values": {"volume_Å3_per_atom": 13.96, "density_g_per_cm3": 14.82, "formation_energy_eV_per_atom": -0.609, "band_gap_eV": 0.0, "magnetic_order": "none"}, "structure": {"cell": {"a": 3.122, "c": 4.962}, "sites": [["Ta", "2d", "1/3", "2/3", 0.253], ["C", "1a", 0, 0, 0]], "relaxed_in": "PBE", "starting_structure": "a measured one from the Crystallography Open Database", "before_relaxation": {"space_group": "P-3m1", "cell": {"a": 3.106, "c": 4.946}, "sites": [["Ta", "2d", "1/3", "2/3", 0.252], ["C", "1a", 0, 0, 0]]}}, "measured": ["Measured at an unlisted temperature: a = 3.106 Å and c = 4.946 Å (Zeitschrift für Kristallographie - New Crystal Structures 216, 329, 2001; COD 8101059). The relaxed volume is 1.4% larger. In the measured cell, the relaxed fractional coordinates put every atom within 0.01 Å of its measured place."], "notes_on_the_results": {"notes": ["Relaxed Ta₂C: space group P-3m1, 3 atoms in the primitive cell, 13.96 Å³ per atom, 14.82 g/cm³", "Neighbours: Ta has 3 C at 2.20 Å and 12 Ta (3 at 3.04, 3 at 3.09 and 6 at 3.12 Å). C has 6 Ta at 2.20 Å [CTa₆ octahedron].", "Formation energy: −0.609 eV per atom, from bcc Ta (space group Im-3m) and graphite (space group P6_3/mmc).", "Magnetism: no moments. No lower state came from starting with parallel spins.", "Band gap (PBE): none, so it is a metal. Its electrons could fill whole bands, but these overlap the next by at least 0.77 eV. The density of states at the Fermi level, averaged over about 0.1 eV, is 0.22 per eV per atom."]}, "run_times": {"this_calculation": ["VASP, PBE single point, 3 runs (3 atoms, light settings): from 9 s (700 k-points) to 14 s (700 k-points, spin-polarised) on 16 vCPUs (AMD EPYC), summing to 33 s.", "The learned potential PET-OMat, finite-difference Hessian to precondition DFT's relaxation, 2 runs (3 atoms): 6 to 8 s each on 4 vCPUs.", "VASP, PBE relaxation, 2 runs (3 atoms): 17 s (576 k-points, 2 steps) and 62 s (3,179 k-points, 3 steps) on 16 vCPUs (AMD EPYC).", "VASP, PBE single point with band energies (3 atoms, 1,352 k-points, bands at 323 k-points): 35 s on 16 vCPUs (AMD EPYC).", "Together these used 40 vCPU-minutes."]}}